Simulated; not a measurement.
{"formula": "NaCu3F6", "space_group": "Cmmm", "property": "magnetic ground state among collinear orders", "method": {"name": "r²SCAN", "program": "dft", "known_error": "On oxides and halides that come out as metals without a U in our tests, it told rightly whether a magnet has a net moment or is an antiferromagnet in 25 of 44, and gave moments to 32 of 38 that have no magnetic order. Its competing phases and elements may have used any of our builds. Put on one zero, their energies agreed within 0.13 meV per atom in nine of ten, but about one magnetic run in fifty ended in another state."}, "notes": ["The moments are spins alone, and a site's is that within a sphere whose radius is about 0.4 of its atom's shortest bond.", "A label such as Cu1 counts that element's sites, in the structure's order.", "Without a U, r²SCAN can turn an insulating oxide or halide with moments into a metal.", "r²SCAN can give a metal moments that are too large, or that the real one lacks, and can choose the wrong order."], "caution": "Some of these results are doubtful; see the notes after them.", "structure": {"cell": {"a": 7.067, "b": 10.433, "c": 3.325}, "sites": [["Na", "2a", 0, 0, 0], ["Cu", "2b", 0.5, 0, 0], ["Cu", "4f", 0.25, 0.25, 0.5], ["F", "4j", 0, 0.1676, 0.5], ["F", "8p", 0.1939, 0.3737, 0]], "relaxed_in": "r²SCAN", "starting_structure": "a calculated one from the Alexandria database"}, "values": {"magnetic_order": "ferromagnetic", "kind_of_order_is_decided_in_this_method": true, "net_moment_μB_per_formula_unit": 2.0, "magnetisation_T": 0.19, "site_moments_μB": {"Cu1": 0.56, "Cu2": 0.54, "F1": 0.06, "F2": 0.06}, "spin_polarisation_at_fermi_level_percent": -100, "whole_band_gap_of_the_insulating_spin_eV": 2.4, "list_of_orders": [{"order": "parallel spins", "energy_meV_per_magnetic_atom": 0}, {"order": "spins opposed in half of the Cu1–Cu1 pairs at 3.33 Å, none of the Cu2–Cu2 pairs at 3.53 Å, 1/4 of the Cu1–Cu2 pairs at 3.56 Å and half of the Cu2–Cu2 pairs at 5.22 Å", "energy_meV_per_magnetic_atom": 6.5}, {"order": "spins opposed in none of the Cu1–Cu1 pairs at 3.33 Å, none of the Cu2–Cu2 pairs at 3.53 Å, half of the Cu1–Cu2 pairs at 3.56 Å and all of the Cu2–Cu2 pairs at 5.22 Å", "energy_meV_per_magnetic_atom": 12.6}, {"order": "spins opposed in all of the Cu1–Cu1 pairs at 3.33 Å, none of the Cu2–Cu2 pairs at 3.53 Å, half of the Cu1–Cu2 pairs at 3.56 Å and none of the Cu2–Cu2 pairs at 5.22 Å", "energy_meV_per_magnetic_atom": 16.7}]}, "ground_state": {"method": "r²SCAN", "program": "dft", "energy_above_hull_meV_per_atom": 53}, "notes_on_the_results": {"notes": ["By their coarse meshes of k-points, the list's energies can be several meV off.", "The polarisation is averaged over about 0.1 eV, and is negative since it favours the minority spin.", "This is the lowest state found from 11 collinear starts. The list's distances and energies, per Cu, are from rougher runs with fewer k-points, on the structure relaxed from parallel spins. With the two compared states relaxed and with the full k-points, the best other state of short period (spins opposed in none of the Cu1–Cu1 pairs at 3.33 Å, none of Cu2–Cu2 at 3.53 Å, half of Cu1–Cu2 at 3.56 Å and all of Cu2–Cu2 at 5.22 Å) lies 11.6 meV per Cu higher. An order that turns over less often, as with two layers up and two down, or unevenly, as with one spin in four, lies closer to parallel spins, at +6.5 meV per Cu with the full k-points, but isn't counted as the best other state. The list leaves out further states, from +19.2 up.", "It is a half-metal, with its gap in the majority spin."]}}